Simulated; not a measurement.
{"formula": "Mn3Fe3Ga2", "space_group": "Pmmm", "property": "magnetic ground state among collinear orders", "method": {"name": "r²SCAN", "program": "dft", "known_error": "On metals of V to Ni other than oxides and halides in our tests, it told rightly whether a magnet has a net moment or is an antiferromagnet in 82 of 96, made strong magnets' net moments 14% too large on average, and gave moments to 13 of 22 that have no magnetic order. Its competing phases and elements may have used one too. Put on one zero, their energies agreed within 0.13 meV per atom in nine of ten, but about one magnetic run in fifty ended in another state."}, "notes": ["The moments are spins alone, and a site's is that within a sphere whose radius is about 0.4 of its atom's shortest bond.", "A label such as Mn1 counts that element's sites, in the structure's order.", "r²SCAN puts the magnetic metals Cr, Fe and Co too low in energy beside many of their compounds, so one that has been made can seem unstable, most of all where that element is among its competing phases.", "r²SCAN can give a metal moments that are too large, or that the real one lacks, and can choose the wrong order.", "r²SCAN's large moments on Mn made several metals' volumes over 5% too large in our tests."], "caution": "Some of these results are doubtful; see the notes after them.", "structure": {"cell": {"a": 3.623, "b": 3.679, "c": 7.839}, "sites": [["Mn", "1a", 0, 0, 0], ["Mn", "2r", 0, 0.5, 0.2541], ["Fe", "1c", 0, 0, 0.5], ["Fe", "1f", 0.5, 0.5, 0], ["Fe", "1h", 0.5, 0.5, 0.5], ["Ga", "2s", 0.5, 0, 0.2519]], "relaxed_in": "r²SCAN", "starting_structure": "a calculated one from the Alexandria database"}, "values": {"magnetic_order": "antiferromagnetic", "kind_of_order_is_decided_in_this_method": true, "net_moment_μB_per_formula_unit": 0.0, "site_moments_μB": {"Mn1": [3.41, -3.41], "Mn2": [3.38, -3.38], "Fe1": [2.76, -2.76], "Fe2": [2.68, -2.68], "Fe3": [2.74, -2.74], "Ga": [0.16, -0.16, 0.06, -0.06]}, "list_of_orders": [{"order": "the ground state's order (spins opposed in none of the Fe3–Mn2 pairs at 2.59 Å, none of the Fe2–Mn1 pairs at 2.60 Å and half of the Fe2–Mn2 pairs at 2.66 Å)", "energy_meV_per_magnetic_atom": -6.3}, {"order": "parallel spins", "energy_meV_per_magnetic_atom": 0}, {"order": "spins opposed in none of the Fe3–Mn2 pairs at 2.59 Å, none of the Fe2–Mn1 pairs at 2.60 Å and all of the Fe2–Mn2 pairs at 2.66 Å", "energy_meV_per_magnetic_atom": 31}, {"order": "spins opposed in all of the Fe3–Mn2 pairs at 2.59 Å, half of the Fe2–Mn1 pairs at 2.60 Å and none of the Fe2–Mn2 pairs at 2.66 Å", "energy_meV_per_magnetic_atom": 64}, {"order": "Fe opposed to Mn (spins opposed in all of the Fe3–Mn2 pairs at 2.59 Å, all of the Fe2–Mn1 pairs at 2.60 Å and all of the Fe2–Mn2 pairs at 2.66 Å)", "energy_meV_per_magnetic_atom": 212}]}, "ground_state": {"method": "r²SCAN", "program": "dft", "energy_above_hull_meV_per_atom": 35}, "notes_on_the_results": {"notes": ["By their coarse meshes of k-points, the list's energies can be several meV off.", "Spins are parallel out to 2.66 Å, and opposed in half of the Fe2–Mn2 pairs at 2.69 Å and in half of the Mn1–Mn2 pairs at 2.71 Å.", "This is the lowest state found from 40 collinear starts. The list's distances and energies, per Mn or Fe atom, are from rougher runs with fewer k-points, on the structure relaxed from parallel spins. With the two compared states relaxed and with the full k-points, this state lies 13.8 meV per Mn or Fe atom below parallel spins. The list leaves out further states, from +36 up.", "In its magnetic order, a distortion shifts atoms by up to 0.02 Å, which is averaged out in the structure that is given."]}}